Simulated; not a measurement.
{"formula": "C12H18N4O2", "space_group": "C2/c", "property": "refractive index and optical absorption", "method": {"name": "r²SCAN+rVV10 by independent particles, moved to HSE06's gap, without excitons, local fields, phonons or spin–orbit coupling", "program": "dft", "known_error": "In our tests on three crystals of molecules or rare-gas atoms the refractive index was 6 to 9% too high, partly because their relaxed cells are denser than the measured ones."}, "notes": ["Local fields, which are strong in a molecule or a molecular ion, would lower the index most along its bonds, and can halve the birefringence, though they hardly changed a carbonate's.", "The onsets rest on HSE06's gap, which is too narrow in such crystals, and leave out excitons, which lower a real edge and so take back much of that error, or reverse it. In our two tests, that gap lay 0.3 and 0.4 eV above the measured edge of absorption.", "Coordinates of k are in the reciprocal axes of the conventional cell.", "The remaining notes are on the crystal's structure and ground state.", "In a crystal of molecules, the gap in r²SCAN+rVV10 was typically 35 to 45% narrower than by G₀W₀ in our tests."], "structure": {"cell": {"a": 15.589, "b": 9.235, "c": 9.148, "beta": 118.66}, "sites": [["C", "8f", 0.005, 0.203, 0.3328], ["C", "8f", 0.0329, 0.2175, 0.9657], ["C", "8f", 0.0587, 0.1594, 0.5937], ["C", "8f", 0.1313, 0.4786, 0.2721], ["C", "8f", 0.1555, 0.3264, 0.2394], ["C", "8f", 0.2232, 0.4331, 0.875], ["H", "8f", 0.0773, 0.2404, 0.9075], ["H", "8f", 0.0881, 0.4738, 0.3376], ["H", "8f", 0.0871, 0.4665, 0.6529], ["H", "8f", 0.1084, 0.1201, 0.7172], ["H", "8f", 0.1716, 0.0488, 0.4561], ["H", "8f", 0.1975, 0.2667, 0.3552], ["H", "8f", 0.1988, 0.3328, 0.175], ["H", "8f", 0.2028, 0.3202, 0.8788], ["H", "8f", 0.2312, 0.0656, 0.1864], ["O", "8f", 0.2231, 0.0162, 0.9586], ["N", "8f", 0.0668, 0.2447, 0.1317], ["N", "8f", 0.0819, 0.1517, 0.4675]], "relaxed_in": "r²SCAN+rVV10", "starting_structure": "a measured one from the Crystallography Open Database"}, "values": {"refractive_index_at_long_wavelengths": 1.72, "electronic_permittivity": 2.94, "refractive_index_at_589_nm": 1.75, "refractive_index_at_589_nm_by_polarisation": {"along b": 1.61, "perpendicular to the bc plane": 1.75, "along c": 1.88}, "birefringence_at_long_wavelengths": 0.227, "birefringence_at_589_nm": 0.266, "abbe_number": 28, "onset_of_direct_absorption_at_1_per_μm_eV": 4.53, "onset_above_band_gap_eV": 0.0, "onset_of_direct_absorption_at_10_per_μm_eV": 4.56, "direct_absorption_at_589_nm_per_μm": 0, "efficiency_of_an_ideal_solar_cell_0.5_μm_thick_by_direct_absorption_percent": 0.0}, "ground_state": {"method": "r²SCAN+rVV10", "program": "dft", "energy_above_hull_meV_per_atom": 173, "magnetic_order": "none"}, "notes_on_the_results": {"notes": ["Every transition is moved up by 0.80 eV, which makes the least direct gap 4.53 eV, as in HSE06. That is also its band gap.", "The transition across r²SCAN+rVV10's least direct gap, at the zone-boundary point k = (1, 0, 0), is allowed: its Kane energy 2|p|²/m is 1.79 eV, as a mean over polarisations.", "Some polarisation reaches 1 per μm at 4.53 eV, and at 5.42 eV all of them do, a spread of 0.89 eV. The first polarisation lies at 5° from c and the last at 16° from c, 11° apart. In between, the strongest absorption falls back to 0.21 per μm, at 5.28 eV.", "Up to 12 eV, the mean ε₂, smoothed by 0.1 eV, has 6 peaks, of which the lowest in energy and the most prominent are 3.9 at 4.8 eV, 2.3 at 6.3 eV, 2.0 at 8.0 eV and 1.7 at 8.7 eV.", "The remaining notes are on the crystal's structure and ground state.", "Its volume ends 6% smaller than in the measured structure from which it began. The calculation leaves out thermal and zero-point expansion."]}, "run_times": {"this_property": ["HSE06 single point (72 atoms, 2×2×2 k-mesh): 10 s on 16 vCPUs (AMD EPYC).", "r²SCAN+rVV10 single point with independent-particle optics (72 atoms, 3×3×3 k-mesh, 252 bands, k·p interpolation between the k-points): 33 s on 16 vCPUs (AMD EPYC).", "r²SCAN+rVV10 single point with independent-particle optics (72 atoms, 3×3×3 k-mesh, 1 k-point for the optics, 102 empty bands): 23 s on 16 vCPUs (AMD EPYC).", "Together these used 18 vCPU-minutes."]}}